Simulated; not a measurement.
{"formula": "Y5Mg3", "space_group": "P4/mmm", "property": "a calculation that gave no result", "of": {"calculation": "magnetocrystalline anisotropy", "settings": {"functional": "r2SCAN", "self-consistent": false}}, "method": {"name": "magnetocrystalline anisotropy, for the crystal as relaxed in r²SCAN", "program": "dft"}, "notes": ["The remaining notes are on the crystal's structure and ground state.", "r²SCAN can give a metal moments that are too large, or that the real one lacks, and can choose the wrong order."], "caution": "The crystal's structure or ground state is in some doubt; see the notes after the results.", "structure": {"cell": {"a": 3.776, "c": 16.499}, "sites": [["Y", "1a", 0, 0, 0], ["Y", "2g", 0, 0, 0.2373], ["Y", "2h", 0.5, 0.5, 0.3816], ["Mg", "1b", 0, 0, 0.5], ["Mg", "2h", 0.5, 0.5, 0.1171]], "relaxed_in": "r²SCAN", "starting_structure": "a calculated one from the Alexandria database"}, "ground_state": {"method": "r²SCAN", "program": "dft", "energy_above_hull_meV_per_atom": 9, "magnetic_order": "antiferromagnetic", "kind_of_order_is_decided_in_this_method": false}, "notes_on_the_results": {"notes": ["The anisotropy is not settled, since the spins' response to spin–orbit coupling could not be solved.", "The remaining notes are on the crystal's structure and ground state.", "The magnetic order is undecided, since the lowest states are too close to rank with confidence."]}, "run_times": {"this_calculation": ["r²SCAN single point with force-theorem magnetic anisotropy, stopped by an error (16 atoms, 98 k-points, spin-polarised): 83 s on 16 vCPUs (AMD EPYC)."]}}